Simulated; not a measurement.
{"subject": "Diffusion of one Ta adatom on bare TiC(100)", "series": ["Adatoms on bare TiC(100), in which the adatom changes", "Ta adatoms on bare faces of compounds and semiconductors, in which the substrate changes"], "substrate": "The cell has Ti₃₆C₃₆ and one adatom, in 9.17 × 9.17 Å at 90°, and is 22.0 Å high. The slab was cut from the bulk crystal, with 4 atomic layers. The lowest 2 are held at the bulk's places. Its lattice constants are r²SCAN+rVV10's. The clean slab was relaxed in each semilocal method, also from one random shake, which found nothing lower by over 0.02 eV.", "method": {"r²SCAN+rVV10": "Plane-wave PAW in the DFT code, with a cutoff of 450 eV (the middle of a smooth one), 4 × 4 k-points shifted off Γ, Gaussian smearing of 0.15 eV extrapolated to zero, and a dipole correction. Spin is collinear, with a free moment. Each site and saddle is converged to 0.03 eV/Å on DFT's own forces, and each saddle's DFT curvature along its path is negative or nearly zero, unless a doubt says otherwise. Forces had an SCF tolerance of 1e-6 eV an atom, which is looser than the default. Each energy had the default, and the program's search for lower electronic states.", "rev-vdW-DF2": "Converged in the same way in the same cell, with a cutoff of 420 eV. Its points began at r²SCAN+rVV10's, and it had no search of its own for other sites or paths.", "RPBE": "Converged in the same way in the same cell, with a cutoff of 420 eV. Its points began at r²SCAN+rVV10's, and it had no search of its own for other sites or paths.", "search": "The learned potential PET-MAD-S v1.6.0, corrected to this case's 13 r²SCAN+rVV10 points, proposed the structures. From 6 unlike places it found 2 sites and traced 2 paths between sites. Exchange with the surface's atoms isn't covered. Every energy here is DFT's, but which sites a saddle joins, and the stability of each point in other directions, rest on that corrected potential.", "left_out": "The energies have no zero-point or thermal part, and no spin–orbit coupling. The cell is neutral, and the surface has no defects but those named."}, "known_errors": ["Against 87 measured barriers on flat faces, mostly of metals, r²SCAN+rVV10's median error is 26% (0.08 eV), more often too high than too low, which misses our mark of 20%. Between cases that share an adatom or a substrate and differ by over 0.1 eV, it has the right order in 169 of 186 pairs, with a mean error of 47% of the mean difference. The measurements have errors too, and those of different laboratories sometimes differ severalfold. Only 9 of them aren't on metals (Ge(001), Si(001), TiO2(110), graphene), and there the median error is 31% (0.09 eV), or 26% in PBEsol.", "Against 26 measured adsorption energies of metal atoms, nearly all on metals, r²SCAN+rVV10's median error is 26% (0.53 eV; always guessing the measured median gives 15%), and it binds too strongly in 21. That misses our mark of 10%.", "A harder search from other starts, begun on another potential, was made for 19 random cases of this sort (4 slower ones, on the less symmetric faces above all, had not ended, and may do worse). It changed 1 of 18 barriers by over 0.03 eV (+0.12 eV), and 3 more had a value in only one of the searches. Rearranged structures are only met by chance, and it met one over 0.1 eV below the usual search's lowest in 4 of those cases. In one its lowest site was 0.1 eV (3%) lower.", "Thicker or wider slabs of this sort weren't tried with an adatom."], "meanings": "An adsorption energy is from the clean slab and the free atom, and is negative where the atom binds. A barrier for hopping is the highest saddle on the lowest route that was found from the adatom's lowest site to a copy of it, less that site's energy. A structure counts as rearranged, and not as a site, if an atom of the slab has left its place, or if the adatom lies over 2 Å below where it would touch the slab from above (by covalent radii).", "energies_eV": {"barrier for hopping, in the easiest direction": {"r²SCAN+rVV10": 1.045, "rev-vdW-DF2": 1.037, "RPBE": 1.095}, "adsorption energy": {"r²SCAN+rVV10": -5.586, "rev-vdW-DF2": -5.794, "RPBE": -4.955}}, "agreement_between_methods": ["The barrier for hopping spans 0.058 eV among these 3 methods, or 5% of their mean size.", "The adsorption energy spans 0.839 eV among these 3 methods, or 15% of their mean size.", "They agree on the sign of each energy that more than one of them gives."], "rates_per_second": {"about": "At 25, 100, 250 and 400 °C, for crossing one copy of that saddle from the site that its barrier counts from, by transition-state theory with no tunnelling or recrossing. Every method takes r²SCAN+rVV10's prefactors, which treat the adatom alone, on a held slab, as a quantum harmonic oscillator. The prefactors haven't been checked against measurements, and an error of 0.1 eV in a barrier changes a rate 49-fold at 25 °C and 5.6-fold at 400 °C.", "hopping, in the easiest direction": {"prefactor": "8.4e12, 8.3e12, 8.2e12, 8.2e12 (from vibrations of 3.2, 4.1 and 6.5 THz at the site, and 1.6 and 6.4 THz across the saddle)", "r²SCAN+rVV10": "1.8e-5, 6.4e-2, 7.0e2, 1.2e5", "rev-vdW-DF2": "2.5e-5, 8.2e-2, 8.4e2, 1.4e5", "RPBE": "2.6e-6, 1.3e-2, 2.3e2, 5.2e4", "fastest_over_slowest": "9.6, 6.1, 3.6, 2.7"}}, "routes_in_r²SCAN+rVV10": {"barrier for hopping, in the easiest direction": "Routes of this height span the whole plane. On the corrected potential one of them has 2 moves, of 1.5 and 1.5 Å, and advances by (0.0, 3.1) Å."}, "sites_and_saddles_in_r²SCAN+rVV10": {"lowest site": {"nearest_neighbours_A": "2 C at 2.00, 2 Ti at 2.54", "height_over_the_clean_slab's_outermost_atom_A": 1.72, "most_displaced_atom_of_the_slab": "C, by 0.36 Å", "adatom's_Bader_charge_e": 0.86, "adatom's_Hirshfeld_moment_muB": 0.0, "change_in_the_work_function_eV": -0.92, "atoms_around_the_adatom_A": "Ta 0.00 0.00 0.00; C -1.46 0.00 -1.36; C 1.46 0.00 -1.36; Ti 0.00 -1.73 -1.86; Ti 0.00 1.73 -1.86; C 1.54 -3.09 -1.73; C -1.54 -3.09 -1.73; C 1.54 3.09 -1.73; C -1.54 3.09 -1.73; Ti 3.08 -1.56 -1.79; Ti -3.08 -1.56 -1.79; Ti 3.08 1.56 -1.79; Ti -3.08 1.56 -1.79; C 0.00 -1.52 -3.91; C 0.00 1.52 -3.91"}, "saddle of the hop": {"energy_over_the_lowest_site_eV": 1.045, "nearest_neighbours_A": "1 C at 1.85, 2 Ti at 2.77", "height_over_the_clean_slab's_outermost_atom_A": 1.85, "most_displaced_atom_of_the_slab": "Ti, by 0.11 Å", "adatom's_Bader_charge_e": 0.53, "adatom's_Hirshfeld_moment_muB": 0.82, "cell's_moment_muB": 1.02, "change_in_the_work_function_eV": -1.07, "adatom's_rough_share_of_the_motion_along_the_path": 0.89, "atoms_around_the_adatom_A": "Ta 0.00 0.00 0.00; C -0.51 0.01 -1.78; Ti 1.11 -1.61 -1.95; Ti 1.11 1.62 -1.95; C 2.58 0.01 -1.78; Ti -2.06 -1.58 -1.94; Ti -2.06 1.59 -1.94; C -0.48 -3.08 -1.85; C -0.48 3.10 -1.85; C -3.55 0.01 -1.84; Ti -0.48 0.01 -4.07"}, "other site 1": {"energy_over_the_lowest_site_eV": 0.999, "nearest_neighbours_A": "1 C at 1.84", "height_over_the_clean_slab's_outermost_atom_A": 1.84, "most_displaced_atom_of_the_slab": "Ti, by 0.09 Å", "adatom's_Bader_charge_e": 0.46, "adatom's_Hirshfeld_moment_muB": 0.89, "cell's_moment_muB": 1.09, "change_in_the_work_function_eV": -1.12, "atoms_around_the_adatom_A": "Ta 0.00 0.00 0.00; C 0.00 0.00 -1.84; Ti -1.59 1.59 -1.93; Ti 1.59 -1.59 -1.93; Ti -1.59 -1.59 -1.93; Ti 1.59 1.59 -1.93; C -3.08 0.00 -1.83; C 0.00 -3.08 -1.83; C 0.00 3.08 -1.83; C 3.08 0.00 -1.83; Ti 0.00 0.00 -4.07"}}, "clean_surface": {"work_function_eV": {"r²SCAN+rVV10": 4.51, "rev-vdW-DF2": 4.66, "RPBE": 4.27}, "top_layer's_d_band_centre_from_the_Fermi_level_eV": {"r²SCAN+rVV10": {"Ti": 1.91}}}, "free_atom": {"moment_muB": {"r²SCAN+rVV10": 3.0, "rev-vdW-DF2": 3.0, "RPBE": 3.0}}, "run_times": ["r²SCAN+rVV10 relaxation of a clean slab (72 atoms): 227 s on 16 vCPUs (AMD EPYC).", "search for sites and paths on the learned potential PET-MAD-S v1.6.0 (73 atoms): 137 s on 8 vCPUs (AMD EPYC).", "r²SCAN+rVV10 single points that steer the search in the DFT code, 3 runs (73 atoms): 15 to 17 s each on one H100.", "search for sites and paths on the learned potential PET-MAD-S v1.6.0, corrected to the DFT points so far, 2 runs (73 atoms): 162 to 191 s each on 8 vCPUs (Intel Xeon).", "r²SCAN+rVV10 points that settle a minimum, and its search for lower states, in the DFT code, 2 runs (73 atoms): 37 to 57 s each on one H100.", "r²SCAN+rVV10 points that settle a saddle, and its search for lower states, in the DFT code (73 atoms): 46 s on one H100.", "r²SCAN+rVV10 single point of a clean slab, with the search for lower states, in the DFT code (72 atoms): 916 s on 16 vCPUs (Intel Xeon).", "r²SCAN+rVV10 states of a free atom in the DFT code (1 atoms): 49 s on 8 vCPUs (AMD EPYC).", "r²SCAN+rVV10 single points for the adatom's vibrations in the DFT code, 2 runs (73 atoms): 31 to 42 s each on one H100.", "rev-vdW-DF2 relaxation of a clean slab, 2 runs (72 atoms): 14 to 147 s each on 16 vCPUs (AMD EPYC).", "rev-vdW-DF2 single point of a clean slab, with the search for lower states, in the DFT code (72 atoms): 226 s on 16 vCPUs (Intel Xeon).", "rev-vdW-DF2 states of a free atom in the DFT code (1 atoms): 31 s on 8 vCPUs (AMD EPYC).", "rev-vdW-DF2 points that settle a minimum, and its search for lower states, in the DFT code (73 atoms): 35 s on one H100.", "rev-vdW-DF2 points that settle a saddle, and its search for lower states, in the DFT code (73 atoms): 47 s on one H100.", "RPBE relaxation of a clean slab, 2 runs (72 atoms): 15 to 129 s each on 16 vCPUs (AMD EPYC).", "RPBE single point of a clean slab, with the search for lower states, in the DFT code (72 atoms): 181 s on 16 vCPUs (Intel Xeon).", "RPBE states of a free atom in the DFT code (1 atoms): 17 s on 8 vCPUs (AMD EPYC).", "RPBE points that settle a minimum, and its search for lower states, in the DFT code (73 atoms): 32 s on one H100.", "RPBE points that settle a saddle, and its search for lower states, in the DFT code (73 atoms): 42 s on one H100."]}